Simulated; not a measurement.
{"formula": "LaNiAl4", "space_group": "Pmma", "property": "orbital make-up of the electronic states", "method": {"name": "r²SCAN, with Löwdin's projections of the states", "program": "our DFT code", "known_error": "In our tests on 61 crystals, our DFT code and VASP agreed within 0.05 eV on a centre and 1 point on a share nine times in ten, but another choice of orbitals often changes a share by 10 to 60% of itself, and typically moves a centre by 0.1 eV, or by 0.3 for an early metal's d and 0.7 for a metal's p."}, "notes": ["Our DFT code projects the states on free atoms' orbitals, made orthogonal by Löwdin's method, and our own script averages over energy, so counts and shares are approximate.", "A shell's centre is the mean energy of the middle 80% of its filled states, over all its element's atoms, and its marks are the means around their 10% and 90% points. Its count includes its share of the bonds, so a formally empty shell has one too.", "Energies are from the Fermi level, and states are counted down to −12 eV, or −17 for La 5d and Al 3p. A shell may have gaps between its marks, so its centre is a mean and needn't be a level. Weight in a distant band can pull a mark far out, and the centre too.", "Densities of states are of both spins, and are converged to about 5%, except beside narrow peaks and in dips. Those at the Fermi level are averaged over about 0.1 eV, so beside a steep edge they take in its tail.", "The rest of the states lies in shells that aren't named, such as most elements' outer s, or in no orbital, as between the atoms. Most metals' empty p shells aren't projected on, so their neighbours' counts and shares take in part of that weight.", "The d shell of La is wide enough to take in part of the neighbours' states, so its weight in the filled states and at the Fermi level can be too high.", "The f shell of La is empty in the free atom, so its count is mixed in from other states, and its weight in the filled states and at the Fermi level depends much on the projection."], "caution": "The crystal's structure or ground state is in some doubt; see the notes after the results.", "structure": {"cell": {"a": 7.722, "b": 4.01, "c": 7.107}, "sites": [["La", "2e", 0.25, 0, 0.3846], ["Ni", "2e", 0.25, 0, 0.8235], ["Al", "2a", 0, 0, 0], ["Al", "2f", 0.25, 0.5, 0.0465], ["Al", "4j", 0.0735, 0.5, 0.7104]], "relaxed_in": "r²SCAN", "starting_structure": "a calculated one from the Alexandria database"}, "values": {"filled_shells": {"La 5d": {"electrons_per_atom": 2.5, "centre_eV": -2.51, "lower_mark_eV": -5.8, "upper_mark_eV": -0.3}, "La 4f": {"electrons_per_atom": 0.2, "centre_eV": -1.7, "lower_mark_eV": -4.2, "upper_mark_eV": -0.2}, "Ni 3d": {"electrons_per_atom": 8.9, "centre_eV": -2.96, "lower_mark_eV": -4.1, "upper_mark_eV": -1.8}, "Al 3p": {"electrons_per_atom": 2.1, "centre_eV": -3.72, "lower_mark_eV": -7.9, "upper_mark_eV": -1.2}}, "states_at_the_fermi_level_per_eV_per_atom": 0.6, "mean_states_per_eV_per_atom_in_ranges_from_the_fermi_level": {"−1.5 to 0 eV": 0.31, "−0.3 to 0 eV": 0.44, "0 to 0.3 eV": 0.59, "0 to 1.5 eV": 0.58}, "shares_at_the_fermi_level_percent": {"La 5d": 36, "Al 3p": 28, "Ni 3d": 15, "La 4f": 4, "the rest": 17}, "states_at_the_fermi_level_per_eV_per_atom_of_its_element": {"La 5d": 1.29, "La 4f": 0.14, "Ni 3d": 0.54, "Al 3p": 0.26}}, "ground_state": {"method": "r²SCAN", "program": "our DFT code", "energy_above_hull_meV_per_atom": 79, "magnetic_order": "none"}, "notes_on_the_results": {"notes": ["Within 1.5 eV of the Fermi level the density of states, per eV and atom and averaged over about 0.1 eV, is highest (0.77) at the upper end of that range. Within 1.5 eV of the Fermi level it is lowest (0.15) at −0.65 eV.", "The remaining notes are on the crystal's structure and ground state.", "Another structure of this formula, one built by analogy with a form of PrNiAl₄, in space group Cmcm, lies 46 meV per atom below the crystal."]}, "run_times": {"this_property": ["Our DFT code, r²SCAN single point with density of states (12 atoms, 225 k-points, 1,440-point k-mesh for the density of states): 31 s on 16 vCPUs (Intel Xeon)."]}}